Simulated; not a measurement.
{"formula": "K3FeF6", "space_group": "Fm-3m", "property": "electronic permittivity and Born charges", "method": {"name": "HSE06 perturbation theory, with the ions held, on the structure from r²SCAN+U (U = 2.5 eV on Fe), in its magnetic order and averaged over that order's domains", "program": "dft", "known_error": "In our tests of HSE06 on 15 magnetic insulators, beside four in which it gave no value or didn't finish, the electronic permittivity was typically 6% from the measured one, and no crystal's mean error was much over 10%, except in two compounds of Eu, whose values were 20 and 51% too high."}, "notes": ["The indices and the reflectance, at normal incidence, hold well below the gap and above the vibrations, and the polarisability is by Clausius and Mossotti's relation.", "Tensors have x along a and y in the plane of a and b, and a Born tensor is that of the atom at its site's listed position, with a row for each direction of the field. An element's sites are numbered in the structure's order.", "The remaining notes are on the crystal's structure and ground state.", "In our tests on five chlorides and bromides, the gap in r²SCAN with a U was up to 1.5 eV too narrow. We have tested no fluoride, whose gap may be several eV too narrow.", "r²SCAN+U can choose the wrong magnetic order, or give one to a crystal that really has none."], "caution": "Some of these results are doubtful; see the notes after them.", "structure": {"cell": {"a": 8.787}, "sites": [["K", "4a", 0, 0, 0], ["K", "8c", 0.25, 0.25, 0.25], ["Fe", "4b", 0.5, 0.5, 0.5], ["F", "24e", 0.28, 0, 0]], "relaxed_in": "r²SCAN+U (U = 2.5 eV on Fe)", "starting_structure": "a calculated one from the Materials Cloud three-dimensional crystals database, as copied in the data set Massive Atomic Diversity"}, "values": {"electronic_permittivity": 1.99, "refractive_index": 1.41, "principal_refractive_indices": [1.411, 1.411, 1.411], "birefringence": 0.0, "reflectance_below_the_gap": 0.029, "electronic_polarisability_Å3_per_formula_unit": 10.1, "electronic_permittivity_tensor": [[1.99, 0, 0], [0, 1.99, 0], [0, 0, 1.99]], "born_charges_e": [{"site": "K1", "mean": 1.24}, {"site": "K2", "mean": 1.18}, {"site": "Fe", "mean": 3.12}, {"site": "F", "mean": -1.12, "tensor": [[-1.71, 0, 0], [0, -0.83, 0], [0, 0, -0.83]]}]}, "measured": ["Measured on K3FeF6 (phase not stated): refractive index 1.416 (at 589 nm)."], "ground_state": {"method": "r²SCAN+U", "program": "dft", "energy_above_hull_meV_per_atom": 34, "magnetic_order": "antiferromagnetic", "kind_of_order_is_decided_in_this_method": false}, "notes_on_the_results": {"notes": ["The structure's stability wasn't tested in HSE06. In r²SCAN+U a vibration at Γ is imaginary, at 97i cm⁻¹.", "The remaining notes are on the crystal's structure and ground state.", "The crystal lies 34 meV per atom above another structure of this formula, one built by analogy with a form of Na₃FeF₆, in space group P2_1/c.", "The magnetic order is undecided, since the lowest states are too close to rank with confidence.", "The gap depends on the order: in r²SCAN+U and on the same k-points, another state, with a net moment of 5.0 μB per formula unit, has a gap that is 0.13 eV narrower."]}, "run_times": {"this_property": ["HSE06 single point (20 atoms, 16 k-points, spin-polarised): 24 s on 16 vCPUs (AMD EPYC).", "HSE06 DFPT permittivity and Born charges with their ground state (20 atoms, 16 k-points, further k-points of its own for the field's response, spin-polarised): 2.1 min on 32 vCPUs (AMD EPYC).", "Together these used 74 vCPU-minutes."]}}